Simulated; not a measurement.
{"formula": "C14H18MgO6", "space_group": "P2_1/c", "property": "relaxed structure and formation energy", "method": {"name": "r²SCAN+rVV10", "program": "dft", "known_error": "On molecular and organic crystals with hydrogen in our tests, none with a Hubbard U, it put 14 formation energies 0.1 eV per atom below their measured enthalpies, and made volumes 5% too small, on average. Its competing phases and elements may have used any of our builds. Put on one zero, their energies agreed within 0.13 meV per atom in nine of ten, but about one magnetic run in fifty ended in another state."}, "notes": ["The hull is built from a list of measured and predicted phases of these elements, in the same method. Most of those were relaxed by a learned potential and then loosely by DFT, which in a few left the potential's cell as it was.", "The formation energy leaves out zero-point energy, which matters with so much hydrogen.", "An organic compound can lie far above the hull and still keep, since its bonds change only over high barriers.", "The groups are judged by their atoms' distances, and leave out bonds to metals.", "A label such as H1 counts that element's sites, in the structure's order.", "The formation energy is relative to hcp Mg, H₂ molecules, graphite and O₂ molecules.", "Our list of phases has no other structure of this formula, so none was compared.", "The gap in r²SCAN+rVV10 is typically 20 to 30% too narrow, by our tests."], "caution": "Some of these results are doubtful; see the notes after them.", "values": {"formation_energy_eV_per_atom": -0.472, "energy_above_hull_meV_per_atom": 167, "cohesive_energy_eV_per_atom": 4.8, "band_gap_eV": 3.45, "gap_is_direct": false, "least_direct_gap_eV": 3.46, "density_g_per_cm3": 1.52, "volume_Å3_per_atom": 8.61, "magnetic_order": "none", "covalent_groups_of_non_metals_per_formula_unit": {"C7H9O3": 2}, "dimensions_of_bonding": 2, "is_polar": false, "nearest_neighbours_Å": {"H–C": 1.08, "C–O": 1.25, "C–C": 1.43, "Mg–O": 2.04}, "neighbours": {"Mg": "6 O (2 at 2.04, 2 at 2.05 and 2 at 2.06 Å) [MgO₆ octahedron, angles 82 to 98°]", "H1, H2, H3, H4, H5, H6, H7, H8 and H9": "1 C at 1.08 to 1.09 Å", "C1, C3 and C5": "1 O at 1.25 Å and 2 C at 1.43 to 1.51 Å", "C2": "3 C (1 at 1.43 and 2 at 1.45 Å)", "C4, C6 and C7": "3 H at 1.08 to 1.09 Å and 1 C at 1.50 to 1.51 Å", "O1, O2 and O3": "1 C at 1.25 Å and 1 Mg at 2.04 to 2.06 Å"}, "lowest_mixture_of_other_formulas": [{"formula": "H2O", "space_group": "R-3", "share_of_atoms": 0.308, "formation_energy_eV_per_atom": -1.067, "structure_is_from": "the Materials Project"}, {"formula": "C", "share_of_atoms": 0.308}, {"formula": "CH4", "space_group": "I-43m", "share_of_atoms": 0.256, "formation_energy_eV_per_atom": -0.258, "structure_is_from": "the Materials Project"}, {"formula": "Mg(OH)2", "space_group": "P-3m1", "share_of_atoms": 0.128, "formation_energy_eV_per_atom": -1.908, "structure_is_from": "the Materials Project"}], "energy_above_that_mixture_meV_per_atom": 167}, "structure": {"cell": {"a": 7.63, "b": 12.396, "c": 7.253, "beta": 101.64}, "sites": [["Mg", "2a", 0, 0, 0], ["H", "4e", 0.1284, 0.3018, 1.1271], ["H", "4e", 0.3002, 0.12, 0.5553], ["H", "4e", 0.2502, 0.2535, 0.469], ["H", "4e", 0.3098, 0.5938, 0.8124], ["H", "4e", 0.4147, 0.657, 0.6473], ["H", "4e", 0.4518, -0.02, 0.6639], ["H", "4e", 0.4701, 0.6613, 0.1657], ["H", "4e", 0.4173, 0.7209, 0.866], ["H", "4e", 0.4605, 0.0842, 0.1238], ["C", "4e", 0.0659, 0.1315, 0.3457], ["C", "4e", 0.1191, 0.6677, 0.2005], ["C", "4e", 0.1579, 0.7213, 0.6709], ["C", "4e", 0.1936, 0.1785, 0.511], ["C", "4e", 0.2532, 0.5903, 0.2855], ["C", "4e", 0.337, 0.6722, 0.7561], ["C", "4e", 0.4396, 0.5926, 0.2459], ["O", "4e", 0.0393, 0.6572, 0.5922], ["O", "4e", 0.1248, 0.0582, 0.2572], ["O", "4e", 0.2199, 0.5112, 0.3801]], "relaxed_in": "r²SCAN+rVV10", "before_relaxation": {"source": "a measured one from the Crystallography Open Database", "space_group": "P2_1/c", "cell": {"a": 8.068, "b": 12.151, "c": 8.311, "beta": 106.72}, "sites": [["Mg", "2a", 0, 0, 0], ["H", "4e", 0.1623, 0.2385, 0.9972], ["H", "4e", 0.2976, 0.1443, 0.5261], ["H", "4e", 0.3063, 0.2442, 0.3739], ["H", "4e", 0.3267, 0.6022, 0.8224], ["H", "4e", 0.3787, 0.6599, 0.6477], ["H", "4e", 0.3912, 0.0063, 0.6926], ["H", "4e", 0.4084, 0.6378, 0.1717], ["H", "4e", 0.4102, 0.7375, 0.8341], ["H", "4e", 0.4996, 0.0741, 0.1315], ["C", "4e", 0.083, 0.1402, 0.3035], ["C", "4e", 0.0931, 0.6654, 0.2221], ["C", "4e", 0.1441, 0.7226, 0.6869], ["C", "4e", 0.2223, 0.202, 0.4346], ["C", "4e", 0.2247, 0.5879, 0.2984], ["C", "4e", 0.3284, 0.6772, 0.7526], ["C", "4e", 0.3932, 0.5722, 0.2546], ["O", "4e", 0.0412, 0.6612, 0.5936], ["O", "4e", 0.1337, 0.0671, 0.2193], ["O", "4e", 0.2029, 0.5122, 0.3958]]}}, "measured": ["The calculation began from the structure of COD 7201672 (CrystEngComm, 2008, doi:10.1039/b712539a)."], "notes_on_the_results": {"notes": ["DFT reaches this structure both by itself and after a learned potential has taken the relaxation's first steps. No distortion of lower symmetry was looked for, except any that an order of spins or orbitals brings, so the crystal may be unstable against one.", "The crystal's relaxation moved far from the starting structure.", "Its volume ends 14% smaller and its cell's c ends 13% shorter than in the measured structure from which it began. The calculation leaves out thermal and zero-point expansion.", "The strongest bonds, judged by their lengths, form layers, and the shortest contact between those is H–H at 2.28 Å. Between atoms other than H it is C–O at 3.36 Å.", "No moments survive from a start with parallel spins.", "The band gap is indirect, from Γ to a point near k = (0.22, 0, 0.2). At their nearest, the two edges' k-points lie 0.28 Å⁻¹ apart. The least direct gap lies at Γ. Here k is in the reciprocal axes of the conventional cell."]}, "run_times": {"relaxation_and_ground_state": ["The learned potential PET-MAD, first guess at the structure, which DFT may not use (78 atoms): 80 s on 4 vCPUs (AMD EPYC).", "r²SCAN+rVV10 single point, 2 runs (78 atoms, 12 k-points, spin-polarised): 18 to 19 s each on 16 vCPUs (AMD EPYC).", "r²SCAN+rVV10 relaxation, 5 runs (78 atoms): from 10 s (12 k-points, 2 steps) to 43 s (12 k-points, 18 steps) on 16 vCPUs (AMD EPYC), summing to 2.0 min.", "r²SCAN+rVV10 single point with band energies, 3 runs (78 atoms, 20 k-points): from 12 s (bands at 10 k-points) to 28 s (bands at 69 k-points) on 16 vCPUs (AMD EPYC), summing to 53 s.", "Together these used 61 vCPU-minutes."]}}